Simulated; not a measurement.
{"formula": "CuTi4N2S", "space_group": "P-6m2", "property": "plasma frequency and Fermi velocity", "method": {"name": "r²SCAN", "program": "The DFT code and BoltzTraP2 26.3.1", "known_error": "In our tests on 28 metals, its plasma frequencies missed the measured ones by 13% in the median and were mostly too high, most of all in the magnets Fe and FeSn, at 1.7 and 2.6 times the measured."}, "notes": ["BoltzTraP2 interpolated the bands from 192 irreducible k-points. The sums over the Fermi surface are at 300 K, without spin–orbit coupling. The plasma frequency is Drude's, unscreened. All electrons are taken to have one mean free path λ, which isn't calculated. Correlations that make electrons heavier are left out."], "structure": {"cell": {"a": 3.075, "c": 11.948}, "sites": [["Cu", "1a", 0, 0, 0], ["Ti", "2g", 0, 0, 0.3573], ["Ti", "2h", "1/3", "2/3", 0.1693], ["N", "2i", "2/3", "1/3", 0.2603], ["S", "1d", "1/3", "2/3", 0.5]], "relaxed_in": "r²SCAN", "starting_structure": "a calculated one from the Open Quantum Materials Database"}, "values": {"plasma_frequency_eV": 3.27, "rms_fermi_velocity_1e5_m_per_s": 2.88, "resistivity_times_mean_free_path_1e-16_ohm_m2": 14.6, "lowest_plasma_frequency_eV": 2.6, "highest_plasma_frequency_eV": 3.56, "resistivity_times_mean_free_path_along_best_axis_1e-16_ohm_m2": 12.6, "resistivity_times_mean_free_path_along_worst_axis_1e-16_ohm_m2": 21.7}, "ground_state": {"method": "r²SCAN", "program": "dft", "energy_above_hull_meV_per_atom": 110, "magnetic_order": "none"}, "notes_on_the_results": {"notes": ["The plasma frequency is 3.56 eV in the ab plane and 2.60 along c, with a root mean square of 3.27. On their own k-mesh, these sums have 0.61 states per eV and atom at the Fermi level.", "The resistivity times λ is 12.6 × 10⁻¹⁶ Ω m² in the ab plane and 21.7 along c, with a harmonic mean of 14.6."]}, "run_times": {"this_property": ["r²SCAN single point with band energies, 2 runs (8 atoms, 676 k-points): 24 s (bands at 81 k-points) and 30 s (bands at 192 k-points) on 4 vCPUs (Intel Xeon).", "r²SCAN single point with band energies (8 atoms, 676 k-points, bands at 320 k-points): 17 s on 16 vCPUs (Intel Xeon).", "BoltzTraP2, band interpolation and Boltzmann transport, 2 runs (8 atoms): 3 s (7 bands, 192 irreducible k-points) and 4 s (6 bands, 81 irreducible k-points) on 4 vCPUs (AMD EPYC).", "Together these used 8.6 vCPU-minutes."]}}